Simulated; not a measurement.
{"material": "amorphous Hf₀.₇Ta₀.₃O₂.₁₅ on Si₃Ge", "family": "amorphous insulators on silicon, germanium and other cubic channels", "design": {"channel": "Si3Ge", "host": "Hf", "guest": "Ta", "share": 0.3, "nitrogen": 0}, "what": "one cell of amorphous Hf₀.₇Ta₀.₃O₂.₁₅", "formula": "Hf23Ta10O71", "method": "Quenched from the melt with the learned potential PET-MAD, which also gave the vibrations, and relaxed with its cell in r²SCAN (our DFT code). The gap with vibrations is from one snapshot, so its difference from the gap at rest is noisy. A gap is at Γ. It passes over one filled level for every 20 anions, and up to as many empty ones that are spread over fewer than ten atoms. The optical permittivity is from r²SCAN in VASP.", "check_against_measurements": {"summary": "This method failed its check, against internal photoemission from one group on 12 channels and photoemission from seven groups on silicon. Between channels, a change in the insulator's conduction edge over the channel's valence edge was 0.68 eV off (root mean square), where 0.5 was allowed and predicting no change gives 0.70. A change of insulator was 0.69 eV off for electrons, against 0.64, and 0.87 for holes, against 0.92. Without silica, both were about twice as far off as predicting no change. Against internal photoemission, the conduction edges of insulators other than silica lay 0.5 eV too low on silicon, on average, and 0.5 eV too high on germanium. Barriers for holes were 0.7 eV too high on average, and Al₂O₃'s and HfO₂'s on silicon 0.9 to 2.3 eV too high. Nine of the alloy channels weren't compared, SiGe among them. The channel's gap, which the barrier for electrons subtracts, is unchecked, as are the density, the permittivity and the bonds.", "properties": {}}, "caveats": ["By our own rule, a cell is partly crystallised if its cations' strongest Bragg peak is over half a perfect crystal's. Glassy ones have 0.15 to 0.4 of it, and some lie between.", "The hybrid's gaps of these glasses can miss those of real films by about 2 eV either way. Silica's is 9.9 eV against a measured 8.9 (Afanas'ev and Stesmans, 2000)."], "quench_ps": 13.8, "partly_crystallised": false, "density_g_cm3": 8.613, "optical_permittivity_zz": 4.187, "gap_ev": {"r2scan": 4.216, "hse06": 5.328, "dielectric_dependent_pbe0": 5.992, "dielectric_dependent_pbe0_with_vibrations": 5.441}, "cations": {"Hf": {"anions_around": 6.304, "median_bond_angstrom": 2.097}, "Ta": {"anions_around": 6.6, "median_bond_angstrom": 2.014}}, "largest_force_left_ev_angstrom": 0.042, "structure_from_learned_potential": {"lattice_angstrom": [[11.096, 0.0, 0.0], [0.0, 11.096, 0.0], [0.0, 0.0, 11.096]], "sites_fractional": [["O", 0.2018, 0.9598, 0.5778], ["O", 0.3481, 0.131, 0.607], ["Hf", 0.4257, 0.2693, 0.7211], ["O", 0.5406, 0.763, 0.3651], ["Hf", 0.1987, 0.1349, 0.4907], ["O", 0.1764, 0.3081, 0.4495], ["O", 0.2279, 0.8993, 0.3226], ["O", 0.7781, 0.3192, 0.9931], ["O", 0.5794, 0.9359, 0.2017], ["O", 0.7678, 0.5134, 0.5618], ["O", 0.511, 0.6572, 0.7568], ["O", 0.214, 0.3383, 0.1423], ["Hf", 0.8413, 0.4692, 0.385], ["O", 0.9805, 0.3517, 0.0517], ["O", 0.2416, 0.7034, 0.9611], ["Hf", 0.393, 0.0542, 0.9957], ["Hf", 0.219, 0.7708, 0.1176], ["O", 0.6889, 0.35, 0.4383], ["Ta", 0.1027, 0.8439, 0.4698], ["O", 0.0178, 0.1587, 0.1548], ["Hf", 0.808, 0.7431, 0.9354], ["O", 0.5639, 0.2835, 0.856], ["Hf", 0.0218, 0.9456, 0.9249], ["Hf", 0.5535, 0.8309, 0.7927], ["O", 0.4104, 0.9116, 0.8725], ["Ta", 0.2733, 0.3397, 0.3134], ["O", 0.8626, 0.9022, 0.016], ["O", 0.648, 0.6338, 0.9617], ["O", 0.3151, 0.3949, 0.6623], ["O", 0.5848, 0.5399, 0.2791], ["O", 0.4357, 0.2315, 0.0445], ["O", 0.7715, 0.7601, 0.7549], ["O", 0.7805, 0.1186, 0.082], ["Hf", 0.8753, 0.6492, 0.6194], ["O", 0.0807, 0.4979, 0.9261], ["O", 0.6471, 0.9594, 0.6986], ["Ta", 0.3825, 0.5521, 0.6742], ["Hf", 0.708, 0.5705, 0.133], ["O", 0.9863, 0.8069, 0.6051], ["O", 0.0392, 0.1314, 0.8989], ["O", 0.5812, 0.0658, 0.0001], ["Hf", 0.3655, 0.3951, 0.0331], ["Hf", 0.812, 0.9153, 0.6324], ["O", 0.9488, 0.573, 0.7671], ["Hf", 0.5469, 0.0403, 0.5563], ["O", 0.8552, 0.5749, 0.0141], ["O", 0.7944, 0.6244, 0.3049], ["Hf", 0.5745, 0.3574, 0.3006], ["O", 0.421, 0.5893, 0.5169], ["O", 0.4253, 0.3141, 0.3909], ["O", 0.9019, 0.9991, 0.782], ["O", 0.7229, 0.7595, 0.1411], ["Ta", 0.9141, 0.4472, 0.8955], ["Hf", 0.1215, 0.6457, 0.8437], ["O", 0.1739, 0.9313, 0.8185], ["O", 0.9718, 0.3156, 0.8079], ["O", 0.2418, 0.6367, 0.7098], ["O", 0.9967, 0.7871, 0.3572], ["O", 0.1001, 0.9104, 0.0883], ["Ta", 0.8676, 0.2575, 0.1491], ["O", 0.7764, 0.41, 0.2103], ["O", 0.9973, 0.4443, 0.3054], ["O", 0.8056, 0.945, 0.2618], ["Ta", 0.3024, 0.9856, 0.7239], ["Hf", 0.4213, 0.5978, 0.3361], ["O", 0.6547, 0.8638, 0.9427], ["O", 0.4017, 0.4869, 0.8796], ["O", 0.1903, 0.7073, 0.4668], ["O", 0.2597, 0.156, 0.3067], ["O", 0.451, 0.0151, 0.4123], ["Hf", 0.585, 0.497, 0.8652], ["O", 0.7529, 0.4486, 0.7976], ["Hf", 0.8688, 0.0604, 0.3873], ["Hf", 0.0857, 0.5985, 0.3441], ["O", 0.438, 0.9056, 0.6494], ["Hf", 0.1582, 0.0363, 0.2134], ["O", 0.3538, 0.1239, 0.8245], ["Hf", 0.4256, 0.8915, 0.2912], ["O", 0.6185, 0.2307, 0.1893], ["O", 0.2222, 0.1167, 0.0513], ["O", 0.0584, 0.041, 0.3833], ["Ta", 0.1211, 0.2512, 0.0037], ["O", 0.5362, 0.4344, 0.6871], ["O", 0.5744, 0.4274, 0.0439], ["Ta", 0.6236, 0.2385, 0.0157], ["O", 0.3631, 0.7198, 0.2214], ["O", 0.9921, 0.7688, 0.887], ["O", 0.7085, 0.0016, 0.4763], ["O", 0.3402, 0.9436, 0.1309], ["O", 0.5658, 0.2113, 0.6151], ["O", 0.1088, 0.6549, 0.1786], ["O", 0.9674, 0.5754, 0.4862], ["Hf", 0.6952, 0.36, 0.6283], ["O", 0.0988, 0.1738, 0.6404], ["O", 0.9142, 0.0489, 0.564], ["Hf", 0.7208, 0.7913, 0.3355], ["O", 0.8555, 0.2209, 0.3203], ["O", 0.2421, 0.3164, 0.9132], ["O", 0.7736, 0.7753, 0.5116], ["Ta", 0.706, 0.9523, 0.0898], ["O", 0.4022, 0.4425, 0.2094], ["O", 0.8206, 0.2367, 0.6581], ["Ta", 0.9571, 0.1593, 0.7243], ["O", 0.2492, 0.5123, 0.3521]]}, "structure_after_r2scan": {"lattice_angstrom": [[11.037, -0.035, -0.085], [-0.035, 11.351, -0.002], [-0.085, -0.002, 10.851]], "sites_fractional": [["O", 0.1912, 0.9615, 0.5724], ["O", 0.3461, 0.124, 0.6064], ["Hf", 0.4159, 0.2659, 0.7202], ["O", 0.5698, 0.7711, 0.3319], ["Hf", 0.1916, 0.143, 0.4893], ["O", 0.1935, 0.3124, 0.4467], ["O", 0.1735, 0.8925, 0.317], ["O", 0.7836, 0.327, 0.9839], ["O", 0.5394, 0.9622, 0.138], ["O", 0.7661, 0.5088, 0.5641], ["O", 0.5136, 0.6526, 0.7583], ["O", 0.2234, 0.333, 0.1331], ["Hf", 0.8426, 0.4675, 0.3916], ["O", 0.9866, 0.3555, 0.06], ["O", 0.2228, 0.7056, 0.9923], ["Hf", 0.4022, 0.0455, 0.0112], ["Hf", 0.1919, 0.7776, 0.1514], ["O", 0.692, 0.346, 0.4339], ["Ta", 0.0862, 0.8585, 0.4753], ["O", 0.0212, 0.1613, 0.1379], ["Hf", 0.8064, 0.7422, 0.9459], ["O", 0.5453, 0.297, 0.8591], ["Hf", 0.023, 0.938, 0.9163], ["Hf", 0.5523, 0.8261, 0.7911], ["O", 0.4099, 0.9083, 0.8763], ["Ta", 0.2907, 0.3295, 0.3065], ["O", 0.8565, 0.9092, 0.0043], ["O", 0.6511, 0.6285, 0.9689], ["O", 0.3143, 0.397, 0.657], ["O", 0.5947, 0.5375, 0.2838], ["O", 0.4508, 0.22, 0.0621], ["O", 0.7644, 0.7587, 0.7613], ["O", 0.7941, 0.1246, 0.0499], ["Hf", 0.8637, 0.6484, 0.627], ["O", 0.0898, 0.4923, 0.9299], ["O", 0.6439, 0.9547, 0.6992], ["Ta", 0.3821, 0.5502, 0.6764], ["Hf", 0.7181, 0.5706, 0.1386], ["O", 0.974, 0.8078, 0.613], ["O", 0.0545, 0.1174, 0.8882], ["O", 0.5962, 0.0771, 0.9584], ["Hf", 0.3769, 0.3804, 0.0258], ["Hf", 0.8095, 0.9131, 0.63], ["O", 0.9505, 0.5685, 0.7716], ["Hf", 0.5457, 0.0384, 0.5583], ["O", 0.863, 0.5705, 0.0161], ["O", 0.8109, 0.6216, 0.3065], ["Hf", 0.5864, 0.3567, 0.281], ["O", 0.4221, 0.6006, 0.5167], ["O", 0.4454, 0.299, 0.3779], ["O", 0.8974, 0.9992, 0.782], ["O", 0.7455, 0.7533, 0.1387], ["Ta", 0.9165, 0.4466, 0.9002], ["Hf", 0.1233, 0.6435, 0.8564], ["O", 0.1745, 0.9162, 0.812], ["O", 0.9907, 0.3052, 0.8327], ["O", 0.2443, 0.6338, 0.7196], ["O", 0.9263, 0.8745, 0.383], ["O", 0.0838, 0.9145, 0.0895], ["Ta", 0.8692, 0.2571, 0.1462], ["O", 0.7823, 0.4112, 0.2126], ["O", 0.0016, 0.4266, 0.3274], ["O", 0.7621, 0.9649, 0.2422], ["Ta", 0.3062, 0.9818, 0.7295], ["Hf", 0.4304, 0.5971, 0.3343], ["O", 0.6469, 0.8561, 0.9451], ["O", 0.4013, 0.492, 0.8823], ["O", 0.1584, 0.7168, 0.4732], ["O", 0.2673, 0.1542, 0.3054], ["O", 0.4548, 0.0002, 0.4072], ["Hf", 0.5861, 0.4987, 0.8655], ["O", 0.7527, 0.4491, 0.7975], ["Hf", 0.8683, 0.0529, 0.3851], ["Hf", 0.1002, 0.5685, 0.3689], ["O", 0.4329, 0.9014, 0.6464], ["Hf", 0.1534, 0.0453, 0.2056], ["O", 0.3635, 0.1147, 0.8287], ["Hf", 0.447, 0.8888, 0.2738], ["O", 0.6558, 0.2272, 0.1803], ["O", 0.228, 0.118, 0.0433], ["O", 0.0573, 0.0715, 0.3797], ["Ta", 0.1202, 0.2526, 0.9866], ["O", 0.5347, 0.4343, 0.6828], ["O", 0.5799, 0.4203, 0.0495], ["Ta", 0.6335, 0.2379, 0.0039], ["O", 0.3502, 0.7284, 0.2466], ["O", 0.9886, 0.7626, 0.8932], ["O", 0.7092, 0.0018, 0.4802], ["O", 0.3149, 0.9415, 0.1435], ["O", 0.5633, 0.2079, 0.6198], ["O", 0.0811, 0.6644, 0.2236], ["O", 0.9653, 0.5814, 0.4933], ["Hf", 0.6906, 0.3569, 0.6267], ["O", 0.0967, 0.1845, 0.6395], ["O", 0.9137, 0.0536, 0.5677], ["Hf", 0.7552, 0.7905, 0.3317], ["O", 0.8614, 0.2112, 0.3133], ["O", 0.2551, 0.3052, 0.8993], ["O", 0.7581, 0.7653, 0.5205], ["Ta", 0.7079, 0.9717, 0.0697], ["O", 0.4104, 0.4398, 0.2059], ["O", 0.8213, 0.2436, 0.674], ["Ta", 0.9575, 0.1568, 0.7265], ["O", 0.268, 0.504, 0.3549]]}, "run_times": ["r²SCAN and HSE06 on the channel's crystal in our DFT code (8 atoms): 120 s on 16 vCPUs (Intel Xeon).", "melt, quench and vibrations of the glass with PET-MAD, 6 runs (104 atoms): 1,465 to 3,469 s each on 4 vCPUs (AMD EPYC, Intel Xeon).", "r²SCAN relaxation of the glass in our DFT code, 6 runs (104 atoms): 164 to 480 s each on 16 vCPUs (AMD EPYC).", "levels of the glass in our DFT code, once with HSE06 and twice with dielectric-dependent PBE0, 6 runs (104 atoms): 425 to 805 s each on 16 vCPUs (AMD EPYC, Intel Xeon).", "melt and quench of the insulator on the channel with PET-MAD, 10 runs (211 atoms): 519 to 1,513 s each on 16 vCPUs (AMD EPYC, Intel Xeon).", "r²SCAN relaxation of the stack in our DFT code, 10 runs (211 atoms): 161 to 414 s each on 16 vCPUs (AMD EPYC, Intel Xeon)."]}